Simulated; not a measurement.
{"formula": "KNbSi2O7", "space_group": "P4bm", "property": "spontaneous polarisation and its reversal", "method": {"name": "r²SCAN, by the Berry phase along a path from a relaxed non-polar structure, at 0 K", "program": "The DFT code, with our own scripts for that structure, the path, the branch and the barrier", "known_error": "In our tests on 22 ferroelectric phases, the polarisation at 0 K was typically 28% from the one measured at finite temperature and usually too high, by half or more in all five with barriers under 5 meV per atom. At worst it was 6.6 times the measured one in SrBi₂Ta₂O₉ and 3.5 times in Sn₂P₂S₆, or 1.9 and 2.3 times other published values, which we took up only after seeing those misses. No measurement tests the barrier or the field."}, "notes": ["The polarisation is the change from the reference, a non-polar structure halfway to the reversed crystal, on the one branch that the Berry phase follows over 6 points of a path from there to the crystal, which are interpolated and not relaxed. It is the charge that this route carries, and one that moves other atoms, or turns whole molecules, can give another size or the opposite sign.", "The reference was relaxed with its symmetry held, and is given with its own axes, origin and order of sites.", "The shifts of the crystal's sites run from the reference to the crystal, and are measured from the mean of the O atoms.", "The reference is the top of the path. Another route could be easier.", "The ideal field comes from the path's steepest slope of the energy against the polarisation, with the whole crystal turning over at once. Real crystals switch at far lower fields, by moving the walls between domains, if they don't break down first.", "Of two far references that were found, DFT was given only the one that a learned potential, PET-OMat, chose after relaxing each itself. No value here is the potential's.", "References were sought only in the crystal's primitive cell. An antipolar order that needs a larger cell wasn't tried, and could lie far lower, even below the crystal.", "The remaining notes are on the crystal's structure and ground state.", "In a wide-gap oxide of Ti, V, Nb, Ta, Mo or W, the gap in r²SCAN is typically 0 to 15% below the measured edge of absorption, by our tests."], "caution": "Some of these results are doubtful; see the notes after them.", "values": {"spontaneous_polarisation_μC_per_cm2": 21.9, "switching_barrier_upper_bound_meV_per_atom": 10.8, "polar_well_depth_upper_bound_meV_per_atom": 10.8, "ideal_switching_field_upper_bound_MV_per_cm": 8.8, "its_components_along_the_axes_μC_per_cm2": {"c": -21.9}, "quanta_between_branches_μC_per_cm2": {"c": 20.8}, "shifts_along_the_polarisation_Å": {"K": 0.05, "Nb1": 0.23, "Nb2": 0.23, "Si1": -0.04, "Si2": 0.04, "O1": 0.0, "O2": -0.03, "O3": -0.08, "O4": 0.09, "O5": 0.0, "O6": -0.02, "O7": 0.02}, "reference_band_gap_eV": 3.46, "reference_energy_above_the_crystal_meV_per_atom": 10.8, "reference_structure": {"space_group": "P4/mbm", "cell": {"a": 8.822, "c": 7.877}, "sites": [["K", "4g", 0.1794, 0.6794, 0], ["Nb", "4e", 0, 0, 0.2482], ["Si", "8k", 0.3778, 0.8778, 0.2982], ["O", "2a", 0, 0, 0], ["O", "2b", 0, 0, 0.5], ["O", "4f", 0, 0.5, 0.22], ["O", "4h", 0.3863, 0.8863, 0.5], ["O", "16l", 0.0759, 0.2122, 0.2315]]}}, "structure": {"cell": {"a": 8.78, "c": 8.119}, "sites": [["K", "4c", 0.1787, 0.6787, 0], ["Nb", "2a", 0, 0, 0.2254], ["Nb", "2a", 0, 0, 0.7291], ["Si", "4c", 0.3765, 0.8765, 0.3087], ["Si", "4c", 0.3763, 0.8763, 0.7025], ["O", "2a", 0, 0, 0.0058], ["O", "2a", 0, 0, 0.5096], ["O", "2b", 0.5, 0, 0.2362], ["O", "2b", 0.5, 0, 0.7749], ["O", "4c", 0.3814, 0.8814, 0.5056], ["O", "8d", 0.0767, 0.212, 0.2392], ["O", "8d", 0.0762, 0.2114, 0.7715]], "relaxed_in": "r²SCAN", "starting_structure": "a measured one from the Crystallography Open Database"}, "ground_state": {"method": "r²SCAN", "program": "dft", "energy_above_hull_meV_per_atom": 0, "magnetic_order": "none"}, "notes_on_the_results": {"notes": ["The path has a gap at every point that was calculated.", "The search went on to far references, which take a large shear, or a shift of over 1.2 Å for some atom or 0.56 Å as a root mean square. Their paths' values are printed only for comparison, since a real crystal may well not switch by so long a route.", "A far one, in space group Cmmm, lies 649 meV per atom above the crystal. Its unrelaxed path's barrier is 649 meV per atom, and it carries 21.9 μC/cm²."]}, "run_times": {"this_property": ["r²SCAN relaxation, 3 runs (44 atoms): from 11 s (24 k-points, 2 steps) to 28 s (3×3×3 k-mesh, 12 steps) on 16 vCPUs (AMD EPYC), summing to 54 s.", "r²SCAN single point, 2 runs (44 atoms, 72 k-points): 15 to 19 s each on 16 vCPUs (AMD EPYC).", "r²SCAN single point (22 atoms, 144 k-points): 16 s on 4 vCPUs (AMD EPYC).", "r²SCAN single point with band energies, 4 runs: from 8 s (22 atoms, 45 k-points, bands at 40 k-points) to 19 s (44 atoms, 3×3×3 k-mesh, bands at 28 k-points) on 16 vCPUs (AMD EPYC), summing to 54 s.", "r²SCAN single point with Berry-phase polarisation, 6 runs (44 atoms, 36 k-points): 24 to 32 s each on 4 vCPUs (AMD EPYC), summing to 3.0 min.", "r²SCAN single point with Berry-phase polarisation, 11 runs (44 atoms, 48 k-points): 13 to 24 s each on 16 vCPUs (AMD EPYC), summing to 3.8 min.", "The learned potential PET-OMat, screening of polarisation-switching paths (44 atoms, 2 paths): 34 s on 4 vCPUs (AMD EPYC).", "Together these used 1.9 vCPU-hours."]}}